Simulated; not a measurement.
{"step": "N2O* → NO* + N*", "covered_by": "Me-amd*, 4 in the cell, or 2.5 a nm²", "abbreviations": {"Me-amd": "N,N'-dimethylacetamidinate, C4H9N2"}, "face": "Ir(111)", "about": "Part of a network of reactions for the thermal atomic layer deposition of Ir on itself. The slab was cut from the crystal at rev-vdW-DF2's lattice (a = 3.859 Å), and is 11.1 Å thick, with its lowest 67% of atoms held. In rev-vdW-DF2's tests of this slab with Cl, CO and an adatom, a finer k-mesh than the energies' moved an energy of adsorption by up to 0.02 eV (1.0%), a wider cell (where the site was the same) by 0.05 eV (2.3%), and more held layers by 0.06 eV (2.9%), where the percentages are of those energies' mean size.", "method": "Plane-wave PAW DFT in our DFT code. rev-vdW-DF2 made the structures and vibrations, from starts that learned potentials proposed, and r²SCAN+rVV10, optB88-vdW and RPBE are single points on those structures. optB88-vdW is close kin to rev-vdW-DF2, so their agreement shows little. RPBE has no dispersion, so it binds large fragments too weakly, to the slab and to each other. A star marks what is adsorbed. Energies are electronic, with no zero-point energy unless they say so. PET-MAD ran with D3 dispersion. The slab is Ir150, with its lowest 100 atoms held, in a cell of 1.61 nm² by 30 Å, with a dipole correction. Its k-mesh is 2×2 shifted for structures and 3×3 shifted for energies, which are extrapolated from a Gaussian smearing of 0.2 eV. Each energy had a search for lower electronic states. rev-vdW-DF2's also tested for a magnet, and the other methods have spin only where it found one. In a bond or a structure the slab's atoms are marked (s) and the layer's (l), and z is from the slab's highest atom under the layer alone. Atoms count as bonded within 1.22 times the sum of their covalent radii plus 0.1 Å, and hollows of different stacking aren't told apart. Wavenumbers are with the slab held still, so by the reduced mass the stretch of a bond to one of its atoms is too low, by up to about half where that atom is much the lighter. The layer is held still too, so the stretch of a heavy atom's bond to one of its light atoms can be several times too low. The layer's copies are spectators, and whatever the equation names is added to them. Every structure has that same count, which stay whole on the slab but are arranged anew, and its energy is taken against the layer alone, as its own search arranged it, which needn't be the lowest way. What is added can squeeze the spectators into the rest of a small cell, which can cost more than on a wide face at this coverage. Only a metal atom that is added, bare or in a complex, may bond to spectators, and not if one of its ligands is their like. Any other bond to one counts as another species, and so as another step. Whether such a layer would form, or last at a process's temperature, isn't tested here. Each reactant and product is at its lowest found, in a cell of its own with the whole layer. But N2O* was sought by landing the free molecule, so a lower form may lie behind a barrier. A path may pass through such a form, and the values still count from the given one.", "the_layer_alone_in_rev-vdW-DF2": {"copies_by_their_bonds": {"N to 1 Ir (×2)": 4}}, "search": "The learned potential PET-MAD began 18 scans and 40 guesses with the bonds half made, tried tops in 64 further arrangements of the spectators, and refined the lowest. DFT tried 3 of its lowest paths, and a lower one may exist. Moves between sites, of the spectators too, are taken to be faster than the step.", "known_errors": ["Against 15 barriers of small molecules on Ru, Rh, Ir and NiAl, derived from measurements (three are those of functionals that match molecular beams, one of them RPBE), the mean absolute error was 0.41 eV (46% of the mean size) in rev-vdW-DF2, 0.50 (55%) in r²SCAN+rVV10, 0.35 (39%) in optB88-vdW and 0.16 (18%) in RPBE. On average rev-vdW-DF2 put the 7 from the gas 0.56 eV (77%) too low, the 5 splittings on the surface 0.29 eV (31%) too low and the 3 recombinations 0.28 eV (22%) too high. In rev-vdW-DF2, 29 differences between them of over 0.2 eV (0.87 on average) were 58% off, and 86% had the right sign. So rev-vdW-DF2 missed our pass mark (0.2 eV and 25%, with differences under 50% off and 85% right in sign). RPBE met it. Trends between faces are barely tested. No measured case had a halogen, a precursor or a large ligand, or was on Mo or a silicide.", "That check is of clean faces. Among spectators only two values were checked, water's binding among O on Ru and CO's barrier to burning among O on Rh (with 0.44 of a layer, against the measured 0.5), and the mean absolute error was 0.18 eV (20% of the mean size) in rev-vdW-DF2, 0.33 (37%) in r²SCAN+rVV10, 0.18 (21%) in optB88-vdW and 0.27 (30%) in RPBE. These are too few for a pass.", "A lower arrangement may exist. A fragment that is no step's reactant has seldom had such a start.", "Of 161 random states and tops on covered faces, a search twice as long from another seed found one lower by over 0.1 eV for 29 (18%), by 1.12 eV at most, and only a higher one for 25. It found one for 1 of the 2 that had none.", "In 14 random cases with no spin in the narrower cells, VASP's r²SCAN+rVV10 gave the saddles' heights over their two ends within 0.008 eV of this program's on average (1.0% of their mean size), and 0.04 eV at worst."], "outcome": "The top is a saddle that was converged on DFT's forces, with a negative curvature along its mode. DFT relaxations from its two sides gave the structures before and after it. Those could stop at 0.05 eV/Å, so either may be a shelf and no true minimum.", "top_above_the_reactants_eV": {"covered": {"rev-vdW-DF2": 0.68, "r²SCAN+rVV10": 0.67, "optB88-vdW": 0.76, "RPBE": 0.69, "range": "0.09 eV, 13% of their mean size (0.09 eV without RPBE)"}, "clean": {"rev-vdW-DF2": 0.31, "r²SCAN+rVV10": 0.38, "optB88-vdW": 0.37, "RPBE": 0.33}}, "top_above_the_free_molecule_eV": {"covered": {"rev-vdW-DF2": -0.38, "r²SCAN+rVV10": -0.57, "optB88-vdW": -0.37, "RPBE": 0.64, "range": "1.21 eV, 247% of their mean size (0.20 eV without RPBE)", "signs": "differ, but only by RPBE's"}, "clean": {"rev-vdW-DF2": -0.25, "r²SCAN+rVV10": -0.36, "optB88-vdW": -0.22, "RPBE": 0.59}}, "top_above_the_products_eV": {"covered": {"rev-vdW-DF2": 1.8, "r²SCAN+rVV10": 1.84, "optB88-vdW": 1.76, "RPBE": 1.98, "range": "0.22 eV, 12% of their mean size (0.08 eV without RPBE)"}, "clean": {"rev-vdW-DF2": 1.67, "r²SCAN+rVV10": 1.81, "optB88-vdW": 1.61, "RPBE": 1.5}}, "reaction_energy_eV": {"covered": {"rev-vdW-DF2": -1.12, "r²SCAN+rVV10": -1.16, "optB88-vdW": -1.0, "RPBE": -1.28, "range": "0.28 eV, 25% of their mean size (0.16 eV without RPBE)", "signs": "agree"}, "clean": {"rev-vdW-DF2": -1.36, "r²SCAN+rVV10": -1.42, "optB88-vdW": -1.24, "RPBE": -1.17}}, "rise_of_the_top_from_the_clean_face_eV": {"rev-vdW-DF2": -0.13, "r²SCAN+rVV10": -0.21, "optB88-vdW": -0.15, "RPBE": 0.06, "range": "0.27 eV, 196% of their mean size (0.08 eV without RPBE)", "signs": "differ, but only by RPBE's"}, "entrance": "PET-MAD pressed the molecule through the layer onto the slab and lifted it off in several ways, and DFT relaxed only the highest point of the lowest one or two, with the height of its centre held and springs that keep its bonds from stretching far, which can raise it. A point whose layer then moved by over 0.8 Å is passed over, so the easiest way in may be lower. It lay 3.6 Å from the slab, and at -0.31 eV against the free molecule in rev-vdW-DF2. So no clear barrier over the gas was seen, but the potential may hide one further in.", "rates": {"about": "By transition-state theory, at kT/h over the highest in free energy of the top and the two sides, with no tunnelling, diffusion or count of equivalent paths. Where two fragments meet, a constant is per site, and is to be multiplied by both coverages. The adsorbate's atoms vibrate harmonically on a rigid slab, with imaginary modes and those under 50 cm⁻¹ raised to that, which understates the entropy of what is loosely bound. They leave out the layer's own vibrations and the entropy of its arrangements.", "°C": [200, 300, 400], "forward": {"rev-vdW-DF2_zero_point_change_to_the_top_eV": -0.05, "rev-vdW-DF2_prefactor_over_the_top_at_300_°C_per_s": "3.3e+12", "log10_rate_constant_per_s": {"rev-vdW-DF2": [5.7, 6.9, 7.8], "r²SCAN+rVV10": [5.8, 7.0, 7.9], "optB88-vdW": [4.8, 6.2, 7.2], "RPBE": [5.6, 6.8, 7.7], "range": [1.0, 0.8, 0.7], "range_without_RPBE": [1.0, 0.8, 0.7]}}, "backward": {"rev-vdW-DF2_zero_point_change_to_the_top_eV": -0.04, "rev-vdW-DF2_prefactor_over_the_top_at_300_°C_per_s": "6.3e+12", "log10_rate_constant_per_s": {"rev-vdW-DF2": [-6.0, -2.7, -0.4], "r²SCAN+rVV10": [-6.4, -3.0, -0.7], "optB88-vdW": [-5.6, -2.4, -0.1], "RPBE": [-7.9, -4.3, -1.7], "range": [2.3, 1.9, 1.6], "range_without_RPBE": [0.8, 0.6, 0.6]}}, "from_the_gas": {"about": "Of an ideal gas that is trapped at every collision, and then either leaves or takes this step, on 15 sites a nm². It assumes a free way to where the path begins, which may be a ready hole in the layer, so the real chance may be orders of magnitude lower.", "collisions_per_site_and_s_at_10_Pa": [12000.0, 11000.0, 10000.0], "log10_chance_per_collision_if_the_way_in_is_free": {"rev-vdW-DF2": [-0.2, -0.5, -0.9], "r²SCAN+rVV10": [0.0, 0.0, -0.1], "optB88-vdW": [-0.2, -0.6, -1.0], "RPBE": [-10.6, -9.4, -8.5], "range": [10.6, 9.4, 8.4], "range_without_RPBE": [0.2, 0.6, 0.9]}}}, "in_rev-vdW-DF2": {"apart": {"N2O*": "N to 1 Ir; O to 1 Ir", "N*": "N to 3 Ir", "NO*": "N to 3 Ir"}, "along_the_path": {"before": {"eV_against_the_top_on_the_structures_mesh": -0.07, "parting_N1–N2_Å": 1.39, "bonded": "N to 3 Ir; N to 1 Ir; O to 1 Ir"}, "top": {"eV_against_the_top_on_the_structures_mesh": 0.0, "parting_N1–N2_Å": 1.64, "bonded": "N to 3 Ir; N to 1 Ir; O to 1 Ir"}, "after": {"eV_against_the_top_on_the_structures_mesh": -0.9, "parting_N1–N2_Å": 2.97, "bonded": "N to 3 Ir; N to 2 Ir; O to 1 Ir"}}, "at_the_top": {"bonds_to_the_slab_Å": {"N1–Ir(s)": [1.96, 2.09, 2.13], "N2–Ir(s)": [2.09], "O3–Ir(s)": [2.18]}, "own_bonds_Å": {"N1–N2": 1.64, "N2–O3": 1.3}, "bader_charge_e": -1.16, "bader_charges_e": {"N1": -0.64, "N2": 0.04, "O3": -0.56}, "work_function_eV": {"the_layer_alone": 3.1, "with_it": 3.18}, "wavenumbers_cm-1": "290i 192 216 307 358 477 538 648 1007", "to_the_nearest_spectators_Å": ["O3–H(l) 3.04", "N1–H(l) 3.05", "N2–C(l) 3.24"], "structure_Å": "N1 0.00 0.00 1.20; N2 0.97 1.10 1.93; O3 0.38 2.26 1.96; Ir(s) 0.15 -1.67 -0.05; Ir(s) -1.31 0.68 -0.09; Ir(s) 1.55 0.75 -0.05; Ir(s) 0.14 3.02 -0.07; H(l) -2.26 1.22 3.05; H(l) -1.85 -2.21 2.19; C(l) 3.66 -0.55 2.67"}}, "notes": ["Some of the clean face's values are from a cell of another width."], "run_times": ["a search for a fragment's layers with the learned potential PET-MAD (270 atoms): 10,262 s on 16 vCPUs (AMD EPYC).", "anneals by molecular dynamics, and relaxations with a learned potential, and not DFT (210 atoms): 48 s on one shared H100.", "relaxations with a learned potential, and not DFT (210 atoms): 1 s on one shared H100.", "rev-vdW-DF2 relaxation of a slab in our DFT code, 4 runs (210 atoms): 426 to 557 s each on 16 vCPUs (AMD EPYC).", "rev-vdW-DF2 single point on a slab in our DFT code, with a search for lower electronic states, 2 runs (210 to 213 atoms): 1,086 to 1,565 s each on 32 vCPUs (Intel Xeon).", "a search for a fragment's poses with the learned potential PET-MAD (153 atoms): 1,184 s on 16 vCPUs (AMD EPYC).", "a search for a step's saddles with the learned potential PET-MAD, 2 runs (153 to 213 atoms): 1,284 to 4,651 s each on 16 vCPUs (AMD EPYC, Intel Xeon).", "a search for a fragment's poses among spectators with the learned potential PET-MAD (213 atoms): 1,816 s on 16 vCPUs (AMD EPYC).", "rev-vdW-DF2 search for a saddle and its ends in our DFT code, with the learned potential PET-MAD choosing the steps (213 atoms): 9,532 s on 16 vCPUs (Intel Xeon).", "r²SCAN+rVV10 single point on a slab in our DFT code, with a search for lower electronic states, 2 runs (210 to 213 atoms): 521 to 612 s each on 32 vCPUs (Intel Xeon).", "optB88-vdW single point on a slab in our DFT code, with a search for lower electronic states, 2 runs (210 to 213 atoms): 194 to 210 s each on 32 vCPUs (Intel Xeon).", "RPBE single point on a slab in our DFT code, with a search for lower electronic states, 2 runs (210 to 213 atoms): 217 to 225 s each on 32 vCPUs (Intel Xeon).", "rev-vdW-DF2 single point on a slab in our DFT code, with a search for lower electronic states (210 atoms): 254 s on 16 vCPUs (Intel Xeon).", "rev-vdW-DF2 force constants of an adsorbate by finite differences in our DFT code (213 atoms): 2,462 s on 16 vCPUs (Intel Xeon)."]}